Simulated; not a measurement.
{"formula": "Mn13FeSi2O22", "space_group": "P-3m1", "property": "orbital make-up of the electronic states", "method": {"name": "r²SCAN+U (U = 1.7 eV on Mn and 2.5 eV on Fe), with Löwdin's projections of the states", "program": "our DFT code", "known_error": "In our tests on eleven compounds of Cr to Ni, VASP's U, which acts on other orbitals than our DFT code's, gave the d states 1 to 9 points more of the valence edge, in one made the lowest empty state another band's, and moved the d states' centre up by up to 0.4 eV and the anion's p down by up to 0.6 in the five where those were compared, while another choice of orbitals often changes a share by 10 to 60% of itself."}, "notes": ["Our DFT code projects the states on free atoms' orbitals, made orthogonal by Löwdin's method, and our own script averages over energy, so counts and shares are approximate.", "A shell's centre is the mean energy of the middle 80% of its filled states, over all its element's atoms, and its marks are the means around their 10% and 90% points. Its count includes its share of the bonds, so a formally empty shell has one too.", "What a shell has below the lowest energy that is counted, as in the 2s bands of N, O and F, is left out, so its count can be short.", "Energies are from the Fermi level, and states are counted down to −12 eV. A shell may have gaps between its marks, so its centre is a mean and needn't be a level. Weight in a distant band can pull a mark far out, and the centre too.", "The U lowers the filled states of the shell that it acts on and raises the empty ones, so these figures depend on its size.", "Densities of states are of both spins, and are converged to about 5%, except beside narrow peaks and in dips. Those at the Fermi level are averaged over about 0.1 eV, so beside a steep edge they take in its tail.", "The rest of the states lies in shells that aren't named, such as most elements' outer s, or in no orbital, as between the atoms. Most metals' empty p shells aren't projected on, so their neighbours' counts and shares take in part of that weight.", "The remaining notes are on the crystal's structure and ground state.", "r²SCAN+U can choose the wrong magnetic order, or give one to a crystal that really has none."], "caution": "The crystal's structure or ground state is in some doubt; see the notes after the results.", "values": {"filled_shells": {"Mn 3d": {"electrons_per_atom": 5.0, "centre_eV": -4.02, "lower_mark_eV": -6.6, "upper_mark_eV": -1.6}, "Fe 3d": {"electrons_per_atom": 5.7, "centre_eV": -6.76, "lower_mark_eV": -7.6, "upper_mark_eV": -2.7}, "Si 3p": {"electrons_per_atom": 0.9, "centre_eV": -6.61, "lower_mark_eV": -7.6, "upper_mark_eV": -3.9}, "O 2p": {"electrons_per_atom": 5.2, "centre_eV": -4.67, "lower_mark_eV": -7.1, "upper_mark_eV": -2.2}}, "states_at_the_fermi_level_per_eV_per_atom": 0.19, "mean_states_per_eV_per_atom_in_ranges_from_the_fermi_level": {"−1.5 to 0 eV": 0.23, "−0.3 to 0 eV": 0.15, "0 to 0.3 eV": 0.15, "0 to 1.5 eV": 0.12}, "shares_at_the_fermi_level_percent": {"Mn 3d": 45, "O 2p": 44, "Fe 3d": 2, "the rest": 9}, "states_at_the_fermi_level_per_eV_per_atom_of_its_element": {"Mn 3d": 0.25, "Fe 3d": 0.14, "Si 3p": 0.01, "O 2p": 0.14}}, "structure": {"cell": {"a": 6.668, "c": 11.079}, "sites": [["Mn", "1a", 0, 0, 0], ["Mn", "3e", 0.5, 0, 0], ["Mn", "3f", 0.5, 0, 0.5], ["Mn", "6i", 0.1673, 0.8327, 0.2357], ["Fe", "1b", 0, 0, 0.5], ["Si", "2d", "1/3", "2/3", 0.7357], ["O", "2c", 0, 0, 0.2008], ["O", "2d", "1/3", "2/3", 0.5898], ["O", "6i", 0.1593, 0.8407, 0.4066], ["O", "6i", 0.1945, 0.8055, 0.057], ["O", "6i", 0.4668, 0.5332, 0.7855]], "relaxed_in": "r²SCAN+U (U = 1.7 eV on Mn and 2.5 eV on Fe)", "starting_structure": "a calculated one from the Materials Project"}, "ground_state": {"method": "r²SCAN+U", "program": "our DFT code", "energy_above_hull_meV_per_atom": 59, "magnetic_order": "ferrimagnetic", "kind_of_order_is_decided_in_this_method": false}, "notes_on_the_results": {"notes": ["Within 1.5 eV of the Fermi level the density of states, per eV and atom and averaged over about 0.1 eV, is highest (0.48) at −1.15 eV. It stays above half of that from −1.33 to −0.88 eV. Unaveraged, it is under 0.002, as in a gap or a very light band, from about +0.56 to +0.91 eV.", "The remaining notes are on the crystal's structure and ground state.", "The magnetic order is undecided, since the lowest states are too close to rank with confidence.", "The electrons with a U may settle in several states, and this is the lowest that a search found in this cell.", "The crystal comes out as a metal with its U, which suits insulators: a U favours moments, and an order of charges or orbitals that would open a gap can be missed."]}, "run_times": {"this_property": ["Our DFT code, r²SCAN+U single point with density of states (38 atoms, 144 k-points, 864-point k-mesh for the density of states, spin-polarised): 2.6 min on 16 vCPUs (AMD EPYC)."]}}